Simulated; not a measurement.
{"formula": "MnTi(BO3)2", "space_group": "R-3", "property": "quasiparticle band gap", "method": {"name": "G₀W₀ from r²SCAN, without phonons or spin–orbit coupling, but for the values that name the coupling", "program": "VASP 6.6.1", "known_error": "In our tests on 16 magnetic insulators of 3d metals, G₀W₀ from r²SCAN missed the measured gap, mostly an optical one, by 0.35 eV on average and by 1.1 at worst, and was usually too narrow."}, "notes": ["The d orbitals of Mn are filled as in the ground state, but neither r²SCAN nor G₀W₀ has a U.", "Whether the gap is direct is judged in the zone of the magnetic cell, which is twice as large as the crystal's primitive cell and folds its bands.", "Excitations within a partly filled d shell can absorb light far below this gap.", "VASP gives the quasiparticle levels, in the ground state's magnetic order, and our own scripts extrapolate them in k-points and basis and interpolate them between k-points.", "The remaining notes are on the crystal's structure and ground state.", "r²SCAN+U can choose the wrong magnetic order, or give one to a crystal that really has none."], "caution": "Some of these results are doubtful; see the notes after them.", "values": {"band_gap_eV": 3.5, "gap_type": "direct, or nearly so", "least_direct_gap_eV": 3.5, "numerical_error_eV": 0.17, "band_gap_with_spin_orbit_eV": 3.51, "band_gap_in_r²SCAN_eV": 1.73, "quasiparticle_weight_at_valence_top": 0.69, "quasiparticle_weight_at_conduction_bottom": 0.67}, "structure": {"cell": {"a": 4.715, "c": 14.923}, "sites": [["Mn", "3a", 0, 0, 0], ["Ti", "3b", 0, 0, 0.5], ["B", "6c", 0, 0, 0.2437], ["O", "18f", 0.027, 0.3044, 0.2444]], "relaxed_in": "r²SCAN+U (U = 1.7 eV on Mn and 1.4 eV on Ti)", "starting_structure": "a calculated one from the Open Quantum Materials Database"}, "ground_state": {"method": "r²SCAN+U", "program": "our DFT code", "energy_above_hull_meV_per_atom": 4, "band_gap_eV": 2.35, "magnetic_order": "antiferromagnetic", "kind_of_order_is_decided_in_this_method": false}, "notes_on_the_results": {"notes": ["Other k-points, in another valley or along a flat band, lie so near an edge in energy that whether the gap is direct is too close to tell.", "By their charge within the atoms' spheres, the states at the top are 60% Mn d and 30% O p, and those at the bottom 74% Ti d. In these runs r²SCAN's own gap is 1.73 eV. The electrons' permittivity ε∞, in the RPA on r²SCAN's orbitals, is 4.6 on the finest mesh, and 4.9 on the one before. The quasiparticles' weights Z are 0.69 at the top and 0.67 at the bottom.", "Convergence: meshes of 8 and 12 k-points, with the screening and the empty bands cut off at 100 eV, put the two edge states 3.55 eV apart. Extrapolating the mesh changes that by +0.04 eV, and extrapolating the basis by −0.09 eV. These steps are numerical, and only their sum is G₀W₀'s gap. The basis's effect was found on a coarse mesh, in the chemical cell with parallel spins, with cutoffs of up to 400 eV, and carried to these states by a fit on their orbitals. The gap's numerical error is about ±0.17 eV, mostly from the basis.", "With spin–orbit coupling and the spins along c, the gap is 3.51 eV. The shifts are those of like states in self-consistent r²SCAN+U, at the edges' k-points and others near them in energy. That run has a U of 4 eV, starts from the collinear filling of the d orbitals, and tries no other.", "The remaining notes are on the crystal's structure and ground state.", "The magnetic order is undecided, since the lowest states are too close to rank with confidence.", "The gap depends on the order: in r²SCAN+U and on the same k-points, another state, with a net moment of 5.0 μB per formula unit, has a gap that is 0.14 eV narrower."]}, "run_times": {"this_property": ["Our DFT code, r²SCAN+U single point with band energies (20 atoms, 256 k-points, bands at 4 k-points, spin-polarised): 44 s on 16 vCPUs (Intel Xeon)."]}}